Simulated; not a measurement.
{"reaction": "Ge(OtBu)4 + NH3 → Ge(NH2)(OtBu)3 + tBuOH", "what": "Exchange of OtBu in tetrakis(tert-butoxy)germane with NH3, in the gas", "ligands": {"OtBu": "tert-butoxo", "NH2": "amido"}, "about": "Each species is calculated as one uncharged molecule in vacuum, in its lowest form found, whatever its form in a real solid, liquid or vapour. Molecules are chosen to fill series, and some have never been made.", "series": ["Exchange of OtBu in M(OtBu)4 with NH3, in the gas", "Exchange of X in GeX4 with NH3, in the gas", "Exchange of OtBu in Ge(OtBu)4 with a co-reactant, in the gas"], "method": {"program": "The DFT code, in Gaussian basis sets, with all electrons and scalar relativity (X2C).", "structures": "Shapes, conformers and spins were searched with the learned potential OrbMol-v2. The lowest few of each spin were then relaxed in PBE0-D3(BJ), which also gave the harmonic vibrations. That used x2c-TZVPPall on C and H, and the energies' basis on other atoms.", "energies": "Single points on those structures, each with a search for lower electronic states, in x2c-TZVPPall (quadruple zeta from K on) with added diffuse functions, and with no counterpoise correction. Open shells are unrestricted, and so is a singlet where that lowers it. Each species has the spin that is lowest in ωB97M-V, which is the main method. ωB97M(2) is a double hybrid.", "thermal_terms": "An ideal gas at 1 bar, of rigid rotors with PBE0-D3(BJ)'s unscaled harmonic vibrations. The entropy of modes under about 100 cm⁻¹ is damped by Grimme's formula. Only one conformer counts, so entropies and free energies of floppy molecules are rough. All the methods share these terms, and the spin–orbit shift.", "charges_and_bond_orders": "Intrinsic charges and spin populations come from the DFT code's own form of intrinsic atomic orbitals, and bond orders are Wiberg–Mayer indices in similar orbitals.", "spin_orbit_coupling": "Only degenerate radicals' first-order lowering is counted, from their PBE0 orbitals, or for a free atom from the DFT code's built-in PBE atom."}, "check_against_measurements": "This reaction counts as unchecked, as the check had too few cases like it. On 30 measured exchange enthalpies (nearly all the mean, per ligand, of replacing all of a centre's halides, methyls or hydrides with HF or water), ωB97M-V is off by a mean of 5 kJ/mol (11%), and passes the marks that were set beforehand.", "check_of_the_search": "Of 139 random reactions that were searched again, with 2.5 times the effort and other random starts, 0 of 263 species and 2 of 32 saddles came out over 4 kJ/mol lower. The largest fall in a barrier was 41 kJ/mol (13%). The reaction enthalpies moved by a mean of 0.1 kJ/mol (0.04%). That leaves out 1 whose repeat hadn't ended.", "products_less_reactants": {"enthalpy_at_298_K_kJ_per_mol": {"ωB97M-V": 36.2, "PBE0-D3(BJ)": 30.1, "r²SCAN-D4": 35.0, "ωB97M(2)": 36.2}, "agreement": "The 4 values agree on its sign. They span 6 kJ/mol, or 17% of ωB97M-V's.", "its_parts_kJ_per_mol": {"ωB97M-V electronic energy": 36.7, "spin–orbit shift": 0.0, "PBE0-D3(BJ) zero-point energy": 2.8, "heating to 298 K": -3.4}, "PBE0-D3(BJ)_entropy_at_298_K_J_per_mol_K": 56, "ωB97M-V_Gibbs_energy_at_1_bar_kJ_per_mol": {"298 K": 20, "500 K": 6, "700 K": -9}, "D3(BJ)_dispersion's_part_of_PBE0's_value_kJ_per_mol": 15.9}, "barrier": {"path": "One step, in the reactant's spin, in which one molecule of the co-reactant binds to the centre, and passes a hydrogen to the leaving ligand's donor atom. No other mechanism was searched, and one may be faster. Any complex of the two reactants isn't calculated here. Where a Lewis acid meets a base such as NH3 or H2O, the barrier from their complex can be higher by 100 kJ/mol or more.", "search": "It's the lowest found in 48 tries with the learned potential OrbMol-v2, refined in PBE0-D3(BJ). Only the potential's own saddle, which lies close by, was followed downhill to both sides.", "check_against_measurements": "This kind of step is unchecked, as the check had no such case. A check on 9 measured activation energies (of β-hydride elimination from alkyls of B, Al and Ga, and of the decay of SiH4, Si2H6 and GeH4) missed its marks, as only 5 gave a saddle in PBE0. With ωB97M-V added for such saddles, 9 of the same cases give one, and ωB97M-V is off by a mean of 10 kJ/mol (6.3%), and most on Si2H6, whose saddle lies under its products. Its changes between like molecules are 83% off, and too few are clear for a verdict.", "from_the_separate_reactants_to_the_saddle_without_tunnelling": {"enthalpy_at_298_K_kJ_per_mol": {"ωB97M-V": 111.3, "PBE0-D3(BJ)": 100.2, "r²SCAN-D4": 97.8, "ωB97M(2)": 114.8}, "agreement": "The 4 values agree on its sign. They span 17 kJ/mol, or 15% of ωB97M-V's.", "its_parts_kJ_per_mol": {"ωB97M-V electronic energy": 116.7, "spin–orbit shift": 0.0, "PBE0-D3(BJ) zero-point energy": 0.4, "heating to 298 K": -5.8}, "PBE0-D3(BJ)_entropy_at_298_K_J_per_mol_K": -156, "ωB97M-V_Gibbs_energy_at_1_bar_kJ_per_mol": {"298 K": 158, "500 K": 189, "700 K": 219}, "D3(BJ)_dispersion's_part_of_PBE0's_value_kJ_per_mol": -16.9}, "saddle_in_PBE0-D3(BJ)": {"imaginary_wavenumber_cm⁻¹": 924, "breaking": [{"bond": "N–H", "length_Å": 1.187, "order": 0.53}, {"bond": "Ge–O", "length_Å": 2.121, "order": 0.35}], "forming": [{"bond": "O–H", "length_Å": 1.3, "order": 0.33}, {"bond": "Ge–N", "length_Å": 1.97, "order": 0.58}], "moving_hydrogen's_intrinsic_charge_e": 0.34, "centre's_intrinsic_charge_e": 1.55, "atoms_Å": "Ge 0.000 0.000 0.000; C 3.062 -1.347 1.015; C 1.702 -1.810 1.515; C 1.773 -2.095 3.010; C 1.234 -3.055 0.782; O 0.743 -0.749 1.409; H 3.374 -0.452 1.559; H 3.017 -1.119 -0.049; H 3.812 -2.123 1.180; H 0.798 -2.415 3.382; H 2.074 -1.200 3.556; H 2.498 -2.885 3.213; H 0.254 -3.364 1.152; H 1.166 -2.866 -0.287; H 1.934 -3.877 0.948; C -2.595 -1.653 1.137; C -2.805 -0.816 -0.111; C -3.622 0.432 0.187; C -3.504 -1.646 -1.179; O -1.550 -0.451 -0.694; H -2.048 -1.093 1.893; H -2.031 -2.556 0.895; H -3.556 -1.954 1.560; H -3.111 1.052 0.920; H -3.757 1.013 -0.728; H -4.609 0.159 0.566; H -4.502 -1.935 -0.846; H -2.935 -2.552 -1.394; H -3.600 -1.071 -2.102; C 2.304 -1.043 -3.232; C 0.904 -0.884 -2.652; C 0.101 -2.158 -2.887; C 0.206 0.292 -3.330; O 1.097 -0.676 -1.262; H 2.815 -1.877 -2.749; H 2.264 -1.236 -4.307; H 2.890 -0.138 -3.062; H -0.888 -2.066 -2.442; H -0.010 -2.352 -3.957; H 0.610 -3.013 -2.439; H -0.789 0.445 -2.908; H 0.799 1.204 -3.229; H 0.090 0.095 -4.397; C -1.066 0.610 3.697; C -0.637 1.716 2.745; C -1.481 2.961 2.995; C 0.839 2.048 2.955; O -0.878 1.329 1.401; H -0.504 -0.300 3.494; H -2.131 0.403 3.581; H -0.890 0.908 4.733; H -2.537 2.739 2.832; H -1.191 3.764 2.313; H -1.356 3.321 4.019; H 1.454 1.174 2.743; H 1.145 2.866 2.297; H 1.024 2.366 3.983; N 0.323 1.878 -0.499; H -0.316 2.060 0.485; H 1.303 2.126 -0.477; H -0.067 2.116 -1.401"}}, "rates": {"method": "Transition-state theory for this one path, with no tunnelling or recrossing, for a free precursor molecule in 100 Pa of the co-reactant. It's capped where the step or its reverse would outrun the collisions of hard spheres 5 Å across. Where the two bind by over about 90 kJ/mol, most of the precursor can be held as their complex, and reacts more slowly than this. It's the forward rate alone, in the high-pressure limit, so a small molecule at a reactor's pressure can be far slower, and a surface far faster. The rates aren't checked against measurements, and an error of 10 kJ/mol changes one 8-fold at 300 °C. The methods share their entropies, whose error can be tenfold too, and isn't in the spread.", "200 °C": {"log10_of_the_rate_per_s": {"ωB97M-V": -10.4, "PBE0-D3(BJ)": -9.2, "r²SCAN-D4": -8.9, "ωB97M(2)": -10.8}, "spread_across_methods_in_powers_of_ten": 1.9, "in_ωB97M-V": {"set_by": "the saddle", "ΔH_kJ_per_mol": 112, "log10_of_the_prefactor_of_exp(−ΔH/RT)_per_s": 1.9}}, "300 °C": {"log10_of_the_rate_per_s": {"ωB97M-V": -8.1, "PBE0-D3(BJ)": -7.1, "r²SCAN-D4": -6.9, "ωB97M(2)": -8.4}, "spread_across_methods_in_powers_of_ten": 1.6, "in_ωB97M-V": {"set_by": "the saddle", "ΔH_kJ_per_mol": 112, "log10_of_the_prefactor_of_exp(−ΔH/RT)_per_s": 2.1}}, "400 °C": {"log10_of_the_rate_per_s": {"ωB97M-V": -6.5, "PBE0-D3(BJ)": -5.6, "r²SCAN-D4": -5.5, "ωB97M(2)": -6.8}, "spread_across_methods_in_powers_of_ten": 1.3, "in_ωB97M-V": {"set_by": "the saddle", "ΔH_kJ_per_mol": 113, "log10_of_the_prefactor_of_exp(−ΔH/RT)_per_s": 2.3}}}, "species": [{"species": "Ge(OtBu)4", "name": "tetrakis(tert-butoxy)germane", "formula": "C16H36GeO4", "spin": "singlet", "starts_relaxed": {"by the learned potential": 48, "by DFT, until clearly higher": 2}, "in_PBE0-D3(BJ)": {"bonds_to_the_centre": [{"ligand": "OtBu", "count": 4, "distances_Å": {"Ge–O": 1.751}, "bond_order": 0.79, "relaxed_force_constant_N_per_m": 396, "ligand's_intrinsic_charge_e": -0.4}], "angles_degrees": {"O–Ge–O": [107, 114]}, "centre's_charge_e": {"intrinsic": 1.6, "Bader": 2.5}, "dipole_moment_D": 0.01, "highest_filled_level_eV": -7.69, "orbital_gap_eV": 7.43, "zero_point_energy_kJ_per_mol": 1325.8, "entropy_at_298_K_J_per_mol_K": 731, "strongest_harmonic_infrared_bands_[cm⁻¹,km/mol]": [[992, 784], [1215, 502], [1391, 155], [3051, 208], [3136, 362]], "atoms_Å": "Ge 0.000 0.000 0.000; C 2.989 -1.471 1.115; C 1.565 -1.958 1.336; C 1.429 -2.614 2.700; C 1.153 -2.929 0.241; O 0.688 -0.824 1.383; H 3.273 -0.775 1.907; H 3.071 -0.961 0.155; H 3.689 -2.310 1.128; H 0.402 -2.947 2.860; H 1.686 -1.903 3.486; H 2.092 -3.477 2.781; H 0.118 -3.247 0.375; H 1.248 -2.472 -0.746; H 1.791 -3.814 0.263; C -2.636 -1.238 1.221; C -2.630 -1.036 -0.287; C -3.444 0.192 -0.668; C -3.168 -2.273 -0.986; O -1.294 -0.880 -0.785; H -2.255 -0.355 1.737; H -2.018 -2.093 1.498; H -3.654 -1.419 1.572; H -3.027 1.084 -0.200; H -3.431 0.327 -1.751; H -4.482 0.080 -0.348; H -4.204 -2.459 -0.700; H -2.570 -3.147 -0.722; H -3.124 -2.141 -2.068; C 2.467 1.138 -2.964; C 1.115 0.584 -2.547; C 0.763 -0.647 -3.368; C 0.041 1.652 -2.689; O 1.283 0.196 -1.176; H 3.242 0.384 -2.821; H 2.457 1.432 -4.015; H 2.722 2.011 -2.360; H -0.186 -1.067 -3.033; H 0.681 -0.393 -4.427; H 1.539 -1.406 -3.256; H -0.937 1.266 -2.395; H 0.272 2.518 -2.068; H -0.027 1.980 -3.728; C -0.305 1.940 2.917; C -0.047 2.416 1.495; C -0.726 3.753 1.246; C 1.446 2.525 1.226; O -0.676 1.507 0.580; H 0.146 0.960 3.075; H -1.378 1.865 3.097; H 0.117 2.641 3.640; H -1.802 3.662 1.400; H -0.552 4.081 0.220; H -0.340 4.514 1.926; H 1.947 1.571 1.403; H 1.632 2.826 0.195; H 1.894 3.267 1.889"}}, {"species": "NH3", "name": "ammonia", "formula": "H3N", "smiles": "N", "spin": "singlet"}, {"species": "Ge(NH2)(OtBu)3", "name": "aminotris(tert-butoxy)germane", "formula": "C12H29GeNO3", "spin": "singlet", "starts_relaxed": {"by the learned potential": 48, "by DFT, until clearly higher": 2}, "in_PBE0-D3(BJ)": {"bonds_to_the_centre": [{"ligand": "NH2", "count": 1, "distances_Å": {"Ge–N": 1.816}, "bond_order": 0.87, "relaxed_force_constant_N_per_m": 334, "ligand's_intrinsic_charge_e": -0.31}, {"ligand": "OtBu", "count": 2, "distances_Å": {"Ge–O": 1.761}, "bond_order": 0.77, "relaxed_force_constant_N_per_m": 377, "ligand's_intrinsic_charge_e": -0.42}, {"ligand": "OtBu", "count": 1, "distances_Å": {"Ge–O": 1.749}, "bond_order": 0.81, "relaxed_force_constant_N_per_m": 403, "ligand's_intrinsic_charge_e": -0.41}], "angles_degrees": {"N–Ge–O": [102, 111, 117], "O–Ge–O": [105, 107, 115]}, "centre's_charge_e": {"intrinsic": 1.55, "Bader": 2.42}, "dipole_moment_D": 1.06, "highest_filled_level_eV": -7.42, "orbital_gap_eV": 7.08, "zero_point_energy_kJ_per_mol": 1063.0, "entropy_at_298_K_J_per_mol_K": 656, "strongest_harmonic_infrared_bands_[cm⁻¹,km/mol]": [[590, 135], [995, 477], [1217, 356], [1390, 124], [3136, 283]], "atoms_Å": "Ge 0.000 0.000 0.000; N 1.204 -0.258 -1.335; H 2.139 -0.373 -0.969; H 1.211 0.476 -2.028; C -0.708 2.773 -1.375; C -0.834 2.725 0.141; C -0.200 3.961 0.758; C -2.294 2.613 0.555; O -0.102 1.621 0.680; H -1.225 3.648 -1.775; H 0.342 2.839 -1.668; H -1.158 1.887 -1.831; H -0.258 3.907 1.846; H -0.714 4.866 0.428; H 0.851 4.031 0.474; H -2.737 1.705 0.146; H -2.370 2.578 1.643; H -2.862 3.475 0.199; C -1.782 -1.199 -2.786; C -2.036 -1.502 -1.316; C -1.296 -2.763 -0.896; C -3.526 -1.652 -1.054; O -1.636 -0.373 -0.529; H -0.713 -1.093 -2.972; H -2.162 -2.005 -3.417; H -2.287 -0.274 -3.071; H -0.224 -2.666 -1.076; H -1.452 -2.966 0.164; H -1.659 -3.618 -1.469; H -3.940 -2.478 -1.635; H -3.705 -1.846 0.005; H -4.051 -0.736 -1.329; C 1.019 0.028 3.360; C 0.237 -1.054 2.631; C -1.260 -0.833 2.790; C 0.622 -2.431 3.147; O 0.618 -1.054 1.251; H 0.795 0.013 4.429; H 2.091 -0.135 3.230; H 0.766 1.011 2.962; H -1.823 -1.588 2.241; H -1.539 -0.893 3.844; H -1.552 0.152 2.421; H 0.070 -3.205 2.611; H 0.402 -2.520 4.212; H 1.688 -2.604 2.996"}}, {"species": "tBuOH", "name": "tert-butanol", "formula": "C4H10O", "smiles": "CC(C)(C)O", "spin": "singlet"}], "run_times": ["search over shapes, conformers and spins, with the learned potential OrbMol-v2, 4 runs (4 to 57 atoms): 11 to 1,004 s each on 4 vCPUs (AMD EPYC).", "PBE0-D3(BJ) relaxations and vibrations, in the DFT code (57 atoms): 730 s on 32 vCPUs (AMD EPYC).", "single points in four functionals, with PBE0's charges and bond orders, in the DFT code, 2 runs (57 to 61 atoms): 432 to 448 s each on 32 vCPUs (AMD EPYC).", "PBE0-D3(BJ) relaxations and vibrations, in the DFT code, 2 runs (4 to 15 atoms): 7 to 30 s each on 4 vCPUs (AMD EPYC).", "single points in four functionals, with PBE0's charges and bond orders, in the DFT code, 2 runs (4 to 15 atoms): 15 to 38 s each on 4 vCPUs (AMD EPYC).", "PBE0-D3(BJ) relaxations and vibrations, in the DFT code (46 atoms): 750 s on 16 vCPUs (AMD EPYC).", "single points in four functionals, with PBE0's charges and bond orders, in the DFT code (46 atoms): 390 s on 16 vCPUs (AMD EPYC).", "search for the saddle point, with the learned potential OrbMol-v2 (61 atoms): 5,797 s on 4 vCPUs (AMD EPYC).", "PBE0-D3(BJ) saddle search and vibrations, in the DFT code (61 atoms): 811 s on 32 vCPUs (AMD EPYC)."]}